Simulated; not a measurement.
{"material": "Lu6Ni2Ga", "space_group": "Immm (71)", "method": "Plane-wave PAW DFT in our DFT code, on a perfect, fully ordered crystal, which may really be disordered, or stable only at another pressure or temperature. The main method, r²SCAN, relaxed it at 0 K within its space group, and searched its primitive cell for a lower electronic or magnetic state. Its Fermi surface is in r²SCAN, PBEsol, LAK (the meta-GGA of Lebeda, Aschebrock and Kümmel), HSE06 and r²SCAN with spin–orbit coupling, all from that structure and any moments, with no further search. Spin–orbit coupling is left out unless it's named. The interpolated bands were cut into sheets at a row of energies, for a thermal mean at 295 K, and Chambers's formula was summed over the electrons' semiclassical orbits on them, without magnetic breakdown. Except in any section on phonons, the scattering isn't calculated. Every state is assumed to have either the same mean free path λ or the same relaxation time, whose size then cancels from the weak-field Hall coefficient. In r²SCAN, PBEsol, LAK, HSE06 and r²SCAN with spin–orbit coupling the sheets are the program's coarser ones, since the run with the usual ones failed. The Hall tensors for assumed scattering in r²SCAN, PBEsol, LAK, HSE06 and r²SCAN with spin–orbit coupling, at 295 K, and any bands' parts of them, come instead from further runs, in which our own code summed the weak-field limit of Chambers's formula over the sheets' triangles, with no orbits. Those sheets were cut at the usual accuracy.", "definitions": "The Hall tensor R is that of E = (R B) × J, and is negative for electrons. Its mean is a third of its trace. The Hall density is 1/|eR|, from that mean, and counts the carriers only for a single round pocket. ρλ is the resistivity times an equal path, and its mean is that of the mean conductivity. The Hall mobility is the size of the mean R over the mean resistivity, so in an anisotropic metal it mixes directions. It's left out where the anisotropy is extreme, or puts it above the mobility for every choice of axes. The ballistic conductance is per area of the named plane. x lies along a, y in the plane of a and b, and z at right angles to both.", "tests": "Our tests, as shares of a Hall tensor's largest component (or of 0.5e-10 m³/C, if that is more), for assumed scattering: in the main method, finer meshes and sheets moved about 4,000 metals' tensors at 0 K by a median 0.3%, about one in 100 by over 10%, and the worst by 56%. Our own sum over the triangles stands in for the orbits where the usual sheets failed, where ρλ differs over tenfold between directions, or where the tensors at 0 and 295 K lie very far apart. In PBEsol, VASP with BoltzTraP2 repeated 131 cells of up to 8 atoms within a median 2.5% for equal paths and 5% for equal times, though a tenth were over about 20% off, and the worst 73%. The finer settings moved the mean transverse magnetoresistance at 100 T nm by a median 0.3% of itself and up to 20%, where it's over 0.001%. HSE06's k-mesh is twice as coarse as the others', and neither it nor the phonons' meshes were tested.", "lab_check": "Our Hall coefficients missed their lab check, which was fixed beforehand for equal paths. In 15 nonmagnetic compounds at room temperature, two of them silicides and none an aluminide, the main method's differed from the measured ones by a median 59%, with one sign wrong, and 5 of 14 elements' signs were wrong too. For equal times the compounds' differed by 57%, with no sign wrong. With the phonons' own scattering they differed by 39%, with no sign wrong, in the 14 that gave a value. Most of the measurements are of films or were read off figures, and three doubtful ones were left out. Other studies of three of our worst misses, which we looked for only afterwards, differ from those used by up to tenfold and lie nearer to ours, so these figures may overstate our errors up to twofold.", "doubts": ["Some of these results are doubtful; see the notes after them."], "with_the_phonons'_scattering": "Its phonons weren't calculated, so its stability is unchecked too.", "Hall_coefficient_at_295_K_for_assumed_scattering_1e-10_m3_C": {"r²SCAN": {"equal_mean_free_paths": {"field along a": -4.76, "field along b": 16.0, "field along c": 0.257, "mean": 3.84}, "equal_relaxation_times": {"field along a": -3.04, "field along b": 12.8, "field along c": 8.3, "mean": 6.01}}, "PBEsol": {"equal_mean_free_paths": {"field along a": -3.06, "field along b": 11.4, "field along c": 1.28, "mean": 3.21}, "equal_relaxation_times": {"field along a": -2.21, "field along b": 14.5, "field along c": 6.41, "mean": 6.23}}, "LAK": {"equal_mean_free_paths": {"field along a": -3.97, "field along b": 17.3, "field along c": -0.715, "mean": 4.21}, "equal_relaxation_times": {"field along a": -0.496, "field along b": 12.6, "field along c": 7.61, "mean": 6.59}}, "HSE06": {"equal_mean_free_paths": {"field along a": -6.37, "field along b": 19.5, "field along c": -1.53, "mean": 3.87}, "equal_relaxation_times": {"field along a": -1.82, "field along b": 15.1, "field along c": 7.07, "mean": 6.76}}, "r²SCAN with spin–orbit coupling": {"equal_mean_free_paths": {"field along a": -4.13, "field along b": 16.9, "field along c": -0.857, "mean": 3.98}, "equal_relaxation_times": {"field along a": -1.46, "field along b": 10.6, "field along c": 6.35, "mean": 5.15}}}, "its_mean_for_equal_paths": {"sign": "All 5 methods with a value have it positive, though they share that assumption.", "range_across_methods_1e-10_m3_C": 1.0, "as_percent_of_their_mean_size": 26.0}, "from_that_mean": {"r²SCAN": {"sign": "as of holes", "Hall_density_1e22_per_cm3": 1.63, "Hall_density_per_atom": 0.364, "Hall_mobility_for_each_nm_of_path_cm2_V_s": 1.17}, "PBEsol": {"sign": "as of holes", "Hall_density_1e22_per_cm3": 1.94, "Hall_density_per_atom": 0.435, "Hall_mobility_for_each_nm_of_path_cm2_V_s": 1.05}, "LAK": {"sign": "as of holes", "Hall_density_1e22_per_cm3": 1.48, "Hall_density_per_atom": 0.332, "Hall_mobility_for_each_nm_of_path_cm2_V_s": 1.27}, "HSE06": {"sign": "as of holes", "Hall_density_1e22_per_cm3": 1.61, "Hall_density_per_atom": 0.361, "Hall_mobility_for_each_nm_of_path_cm2_V_s": 1.1}, "r²SCAN with spin–orbit coupling": {"sign": "as of holes", "Hall_density_1e22_per_cm3": 1.57, "Hall_density_per_atom": 0.351, "Hall_mobility_for_each_nm_of_path_cm2_V_s": 1.1}}, "by_band_in_r²SCAN_for_equal_paths": {"about": "The bands near the Fermi level, upwards in energy, but for those with next to no part. Two that a screw axis sticks together on a face of the zone count as one.", "bands": [{"percent_of_the_conductivity": 0.0, "part_of_the_mean_Hall_coefficient_1e-10_m3_C": 0.006}, {"percent_of_the_conductivity": 3.9, "part_of_the_mean_Hall_coefficient_1e-10_m3_C": 1.89}, {"percent_of_the_conductivity": 48.3, "part_of_the_mean_Hall_coefficient_1e-10_m3_C": 13.7}, {"percent_of_the_conductivity": 47.0, "part_of_the_mean_Hall_coefficient_1e-10_m3_C": -11.3}, {"percent_of_the_conductivity": 0.7, "part_of_the_mean_Hall_coefficient_1e-10_m3_C": -0.442}]}, "magnetoresistance": {"about": "The rise of the resistivity in a field, in % and to no finer than 0.001, for equal paths. It depends only on the field times the path. A mean is over fields and currents along x, y and z. These values have no lab check.", "transverse_mean": {"r²SCAN": {"100 T nm": 4.4, "1000 T nm": 100.0}, "PBEsol": {"100 T nm": 4.4, "1000 T nm": 95.0}, "LAK": {"100 T nm": 4.4, "1000 T nm": 110.0}, "HSE06": {"100 T nm": 4.4, "1000 T nm": 110.0}, "r²SCAN with spin–orbit coupling": {"100 T nm": 3.7, "1000 T nm": 97.0}}, "longitudinal_mean": {"r²SCAN": {"100 T nm": 2.2, "1000 T nm": 34.0}, "PBEsol": {"100 T nm": 2.1, "1000 T nm": 32.0}, "LAK": {"100 T nm": 2.2, "1000 T nm": 33.0}, "HSE06": {"100 T nm": 2.2, "1000 T nm": 34.0}, "r²SCAN with spin–orbit coupling": {"100 T nm": 1.7, "1000 T nm": 32.0}}, "in_r²SCAN_at_100_T_nm": {"field along x": {"current along x": 1.6, "current along y": 3.0, "current along z": 4.7}, "field along y": {"current along x": 4.3, "current along y": 1.9, "current along z": 6.0}, "field along z": {"current along x": 4.2, "current along y": 4.2, "current along z": 3.0}}}, "Fermi_surface": {"r²SCAN": {"rho_lambda_1e-16_ohm_m2": {"along a": 24.4, "along b": 36.1, "along c": 44.1, "mean": 32.8}, "mean_speed_1e5_m_s": 2.28, "ballistic_conductance_1e15_S_m2": {"(001)": 0.185, "(100)": 0.274, "(010)": 0.213, "(110)": 0.247, "(101)": 0.24, "(011)": 0.203, "(111)": 0.231}}, "PBEsol": {"rho_lambda_1e-16_ohm_m2": {"along a": 22.8, "along b": 34.6, "along c": 39.1, "mean": 30.5}, "mean_speed_1e5_m_s": 2.09, "ballistic_conductance_1e15_S_m2": {"(001)": 0.204, "(100)": 0.288, "(010)": 0.225, "(110)": 0.265, "(101)": 0.263, "(011)": 0.216, "(111)": 0.249}}, "LAK": {"rho_lambda_1e-16_ohm_m2": {"along a": 22.7, "along b": 37.7, "along c": 50.9, "mean": 33.3}, "mean_speed_1e5_m_s": 2.34, "ballistic_conductance_1e15_S_m2": {"(001)": 0.169, "(100)": 0.287, "(010)": 0.207, "(110)": 0.248, "(101)": 0.242, "(011)": 0.192, "(111)": 0.229}}, "HSE06": {"rho_lambda_1e-16_ohm_m2": {"along a": 23.8, "along b": 40.7, "along c": 53.9, "mean": 35.2}, "mean_speed_1e5_m_s": 2.88, "ballistic_conductance_1e15_S_m2": {"(001)": 0.159, "(100)": 0.271, "(010)": 0.192, "(110)": 0.236, "(101)": 0.229, "(011)": 0.179, "(111)": 0.217}}, "r²SCAN with spin–orbit coupling": {"rho_lambda_1e-16_ohm_m2": {"along a": 27.1, "along b": 37.6, "along c": 51.2, "mean": 36.2}, "mean_speed_1e5_m_s": 2.07, "ballistic_conductance_1e15_S_m2": {"(001)": 0.163, "(100)": 0.248, "(010)": 0.201, "(110)": 0.225, "(101)": 0.215, "(011)": 0.186, "(111)": 0.209}}}, "at_0_K": {"Hall_coefficient_1e-10_m3_C": {"r²SCAN": {"equal_mean_free_paths": {"field along a": 2.36, "field along b": 35.4, "field along c": 1.95, "mean": 13.2}, "equal_relaxation_times": {"field along a": -3.72, "field along b": 25.2, "field along c": 10.6, "mean": 10.7}}}, "largest_change_of_a_component_with_finer_meshes_and_sheets_in_r²SCAN": {"equal_mean_free_paths": {"1e-10_m3_C": 0.04, "percent_of_the_largest_component": 0.1}, "equal_relaxation_times": {"1e-10_m3_C": 0.02, "percent_of_the_largest_component": 0.1}}}, "copper_calculated_likewise": {"Hall_coefficient_at_295_K_1e-10_m3_C": {"with_the_phonons'_scattering": {"r²SCAN": -0.399, "PBEsol": -0.389, "RPBE": -0.477}, "equal_mean_free_paths": {"r²SCAN": -0.357, "PBEsol": -0.358, "LAK": -0.35, "HSE06": -0.375}, "equal_relaxation_times": {"r²SCAN": -0.452, "PBEsol": -0.453, "LAK": -0.444, "HSE06": -0.472}}, "transverse_magnetoresistance_at_100_T_nm_percent": {"r²SCAN": 0.027, "PBEsol": 0.027, "LAK": 0.027, "HSE06": 0.028}}, "structure_in_r²SCAN": {"conventional_cell": {"lengths_A": [9.0654, 9.2482, 9.6077], "angles_deg": [90.0, 90.0, 90.0]}, "primitive_vectors_A": [[-4.5327, 4.6241, 4.8038], [4.5327, -4.6241, 4.8038], [4.5327, 4.6241, -4.8038]], "fractional_sites": [["Lu", 0.5391, 0.2373, 0.3018], ["Lu", 0.9354, 0.2373, 0.6982], ["Lu", 0.0646, 0.7627, 0.3018], ["Lu", 0.4609, 0.7627, 0.6982], ["Lu", 0.1736, 0.37, 0.1964], ["Lu", 0.1736, 0.9772, 0.8036], ["Lu", 0.8264, 0.63, 0.8036], ["Lu", 0.8264, 0.0228, 0.1964], ["Lu", 0.3191, 0.2816, 0.6006], ["Lu", 0.6809, 0.7184, 0.3994], ["Lu", 0.3191, 0.7184, 0.0375], ["Lu", 0.6809, 0.2816, 0.9625], ["Ni", 0.1496, 0.0, 0.1496], ["Ni", 0.8504, 0.0, 0.8504], ["Ni", 0.3788, 0.3788, 0.0], ["Ni", 0.6212, 0.6212, 0.0], ["Ga", 0.0, 0.5, 0.5], ["Ga", 0.5, 0.0, 0.5]]}, "notes_on_the_results": {"doubts": ["In HSE06 the program warned of a possible lower state, with a gap or unpaired spins, though true metals can get that warning too. None was searched for.", "In r²SCAN its bands' parts of the mean Hall coefficient for equal paths nearly cancel, so unequal scattering could change even its sign."]}, "run_times": ["r²SCAN relaxation of the crystal, with a search for lower electronic states, in our DFT code (18 atoms): 1,195 s on 32 vCPUs (AMD EPYC 9755).", "r²SCAN Fermi sheets at 295 K, with their orbits in a magnetic field, in our DFT code, in which at least one calculation stopped for want of memory: 690 s on 16 vCPUs (Intel Xeon).", "r²SCAN Fermi sheets at 295 K, with their orbits in a magnetic field, in our DFT code (18 atoms): 240 s on 16 vCPUs (Intel Xeon).", "r²SCAN Fermi sheets at 0 K, with their orbits in a magnetic field, in our DFT code, 2 runs (18 atoms): 234 to 693 s each on 16 vCPUs (Intel Xeon).", "PBEsol Fermi sheets at 295 K, with their orbits in a magnetic field, in our DFT code, in which at least one calculation stopped for want of memory: 634 s on 16 vCPUs (Intel Xeon).", "PBEsol Fermi sheets at 295 K, with their orbits in a magnetic field, in our DFT code (18 atoms): 263 s on 16 vCPUs (AMD EPYC).", "LAK Fermi sheets at 295 K, with their orbits in a magnetic field, in our DFT code, in which at least one calculation stopped for want of memory: 498 s on 16 vCPUs (AMD EPYC).", "LAK Fermi sheets at 295 K, with their orbits in a magnetic field, in our DFT code (18 atoms): 150 s on 16 vCPUs (AMD EPYC).", "HSE06 Fermi sheets at 295 K, with their orbits in a magnetic field, in our DFT code, in which at least one calculation stopped for want of memory: 945 s on 16 vCPUs (Intel Xeon).", "HSE06 Fermi sheets at 295 K, with their orbits in a magnetic field, in our DFT code (18 atoms): 468 s on 16 vCPUs (AMD EPYC 9755).", "r²SCAN with spin–orbit coupling Fermi sheets at 295 K, with their orbits in a magnetic field, in our DFT code, in which at least one calculation stopped for want of memory: 573 s on 16 vCPUs (Intel Xeon).", "r²SCAN with spin–orbit coupling Fermi sheets at 295 K, with their orbits in a magnetic field, in our DFT code (18 atoms): 1,112 s on 16 vCPUs (Intel Xeon).", "r²SCAN Fermi sheets at 295 K, for the sum over their triangles, in our DFT code (18 atoms): 1,308 s on 16 vCPUs (AMD EPYC).", "PBEsol Fermi sheets at 295 K, for the sum over their triangles, in our DFT code (18 atoms): 1,495 s on 16 vCPUs (Intel Xeon).", "LAK Fermi sheets at 295 K, for the sum over their triangles, in our DFT code (18 atoms): 2,477 s on 16 vCPUs (Intel Xeon).", "HSE06 Fermi sheets at 295 K, for the sum over their triangles, in our DFT code (18 atoms): 1,768 s on 16 vCPUs (AMD EPYC).", "r²SCAN with spin–orbit coupling Fermi sheets at 295 K, for the sum over their triangles, in our DFT code, in which at least one calculation stopped for want of memory: 365 s on 16 vCPUs (Intel Xeon).", "r²SCAN with spin–orbit coupling Fermi sheets at 295 K, for the sum over their triangles, in our DFT code (18 atoms): 3,939 s on 32 vCPUs (Intel Xeon)."]}